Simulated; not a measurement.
{"formula": "K2EuCuCl6", "space_group": "P-1", "property": "relaxed structure and formation energy", "method": {"name": "r²SCAN+U+rVV10 (U = 3 eV on Cu)", "program": "dft", "known_error": "On oxides, oxysalts and halides of mono- and divalent Cu in our tests, each left out of the fit of its elements' energies, it missed measured formation enthalpies by 0.02 eV per atom on average. Its competing phases and elements may have used any of our builds. Put on one zero, their energies agreed within 0.13 meV per atom in nine of ten, but about one magnetic run in fifty ended in another state."}, "notes": ["A learned potential took the relaxation's first steps, and DFT finished it. No distortion of lower symmetry was looked for, except any that an order of spins or orbitals brings, so the crystal may be unstable against one.", "The hull is built from a list of measured and predicted phases of these elements, in the same method. Most of those were relaxed by a learned potential and then loosely by DFT, which in a few left the potential's cell as it was.", "The energies of the metals with a U, and of O₂, F₂ and Cl₂, each have a shift that is fitted to measured formation enthalpies.", "A label such as Cl1 counts that element's sites, in the structure's order.", "r²SCAN can make the volume of a compound of divalent Eu 5% too small.", "r²SCAN+U+rVV10 can choose the wrong magnetic order, or give one to a crystal that really has none.", "With a U, an order of the d orbitals can distort a crystal far more than it really does."], "caution": "Some of these results are doubtful; see the notes after them.", "structure": {"cell": {"a": 6.893, "b": 7.029, "c": 7.294, "alpha": 118.4, "beta": 117.58, "gamma": 90.43}, "sites": [["K", "2i", 0.2487, 0.7388, 0.4948], ["Eu", "1a", 0, 0, 0], ["Cu", "1e", 0.5, 0.5, 0], ["Cl", "2i", 0.1937, 0.3301, 0.989], ["Cl", "2i", 0.2388, 0.2781, 0.5001], ["Cl", "2i", 0.3512, 0.8145, 0.0351]], "relaxed_in": "r²SCAN+U+rVV10 (U = 3 eV on Cu)", "before_relaxation": {"source": "a calculated one from the Materials Project", "space_group": "Fm-3m", "cell": {"a": 10.426}, "sites": [["K", "8c", 0.25, 0.25, 0.25], ["Eu", "4a", 0, 0, 0], ["Cu", "4b", 0.5, 0.5, 0.5], ["Cl", "24e", 0.2623, 0, 0]]}}, "values": {"formation_energy_eV_per_atom": -1.973, "energy_above_hull_meV_per_atom": 38, "band_gap_eV": 0.0, "states_at_fermi_level_per_eV_per_atom": 0.41, "unenhanced_sommerfeld_coefficient_mJ_per_K2_per_mol_of_atoms": 0.96, "density_g_per_cm3": 3.19, "volume_Å3_per_atom": 26.35, "magnetic_order": "ferrimagnetic", "kind_of_order_is_decided_in_this_method": false, "net_moment_μB_per_formula_unit": 6.0, "dimensions_of_bonding": 3, "is_polar": false, "nearest_neighbours_Å": {"Cu–Cl": 2.37, "Eu–Cl": 2.72, "K–Cl": 3.18}, "neighbours": {"K": "8 Cl at 3.18 to 3.77 Å [1 more Cl at 3.99 Å]", "Eu": "6 Cl (4 at 2.72 and 2 at 2.73 Å) [EuCl₆ octahedron]", "Cu": "6 Cl (2 at 2.37, 2 at 2.40 and 2 at 2.73 Å) [CuCl₆ octahedron, uneven bonds]", "Cl1": "1 Cu at 2.37 Å, 1 Eu at 2.72 Å and 2 K at 3.22 and 3.26 Å", "Cl2": "1 Cu at 2.73 Å, 1 Eu at 2.73 Å and 4 K at 3.26 to 3.77 Å", "Cl3": "1 Cu at 2.40 Å, 1 Eu at 2.72 Å and 2 K at 3.18 and 3.43 Å"}, "lowest_mixture_of_other_formulas": [{"formula": "KCuCl3", "space_group": "P2_1/c", "share_of_atoms": 0.278, "formation_energy_eV_per_atom": -1.373, "structure_is_from": "the Materials Project"}, {"formula": "K2CuCl3", "space_group": "Pnma", "share_of_atoms": 0.267, "formation_energy_eV_per_atom": -1.749, "structure_is_from": "the Materials Project"}, {"formula": "Eu2Cl5", "space_group": "C2/c", "share_of_atoms": 0.233, "formation_energy_eV_per_atom": -2.628, "structure_is_by_analogy": true}, {"formula": "K5Eu3Cl12", "space_group": "P-62m", "share_of_atoms": 0.222, "formation_energy_eV_per_atom": -2.476, "structure_is_by_analogy": true}], "energy_above_that_mixture_meV_per_atom": 38}, "notes_on_the_results": {"notes": ["The states at the Fermi level are averaged over about 0.1 eV. Its bands overlap so little that this average may be what gives it most of them, so they and the Sommerfeld coefficient are only rough.", "The crystal's relaxation began in space group Fm-3m with 10 atoms in the primitive cell, and didn't keep that symmetry.", "Through its 6 Cl, Eu shares corners with 6 Cu. Through its 6 Cl, Cu shares corners with 6 Eu. That count leaves out K.", "The formation energy is relative to bcc K, distorted bcc Eu (antiferromagnetic in r²SCAN+rVV10), Cu's fitted energy and Cl₂'s fitted energy.", "The magnetic order is undecided, since the lowest states are too close to rank with confidence.", "Against the structure on which the magnetic orders were first compared, the lowest one's relaxation strains the crystal by up to 5.9% and shifts atoms by up to 0.35 Å.", "Occupations of the d shells' natural orbitals, out of 1 for each spin, with U = 3 eV on Cu: Cu, majority 1.00 × 3, 0.99 × 2 and minority 1.00 × 3, 0.99, 0.70.", "The electrons with a U may settle in several states, and this is the lowest that a search found in this cell. The orbitals with a U have less symmetry than the starting structure, and the atoms were free to follow.", "It has no gap, as the valence and conduction bands overlap, by at least 0.04 eV. r²SCAN puts europium's filled 4f states too high, which often closes a gap, and then makes its magnetic order unreliable. In that functional the crystal's electrons nearly fill whole bands, so the real one may well be a semiconductor.", "The search for the ground state has two passes, and its times and messages cover both. That descent is used where it ends clearly lower. The competing phases had no such descent, so a magnetic one may have a lower state too, which would raise the crystal against it.", "The filling of the orbitals can lower the symmetry, and so split sites and k-points that would be equivalent. The space group, polarity and names of k-points here are those of the structure with any slight distortion averaged out."]}, "run_times": {"relaxation_and_ground_state": ["The learned potential PET-OMat, first guess at the structure, which DFT may not use (10 atoms): 7 s on 4 vCPUs (AMD EPYC).", "r²SCAN+U+rVV10 single point, 15 runs (10 atoms, spin-polarised): from 35 s (3×3×3 k-mesh, light settings) to 1.7 min (4×4×4 k-mesh) on 4 vCPUs (Intel Xeon), summing to 18 min.", "r²SCAN+U+rVV10 single point, 5 runs (spin-polarised): from 22 s (10 atoms, 4×4×4 k-mesh) to 53 s (20 atoms, 64 k-points, light settings) on 16 vCPUs, summing to 2.8 min.", "r²SCAN+U+rVV10 search for the lowest filling of the orbitals, 6 runs (10 atoms, spin-polarised, light settings): from 32 s to 4.2 min (both of those: 2×2×2 k-mesh) on 4 vCPUs (Intel Xeon), summing to 11 min.", "r²SCAN+U+rVV10 search for the lowest filling of the orbitals (20 atoms, 6 k-points, spin-polarised, light settings): 40 s on 16 vCPUs (Intel Xeon).", "r²SCAN+U+rVV10 relaxation, 9 runs (spin-polarised): from 28 s (10 atoms, 400 k-points, 2 steps) to 4.2 min (10 atoms, 5×5×5 k-mesh, 13 steps) on 16 vCPUs, summing to 18 min.", "r²SCAN+U+rVV10 single point (20 atoms, 64 k-points, spin-polarised, light settings): 31 s on 16 vCPUs (Intel Xeon).", "r²SCAN+U+rVV10 single point (10 atoms, 75 k-points, spin-polarised, light settings): 25 s on 4 vCPUs (Intel Xeon).", "r²SCAN+U+rVV10 search for the lowest filling of the orbitals (10 atoms, 4×4×4 k-mesh, spin-polarised): 66 s on 4 vCPUs (Intel Xeon).", "r²SCAN+U+rVV10 search for the lowest filling of the orbitals (10 atoms, 4×4×4 k-mesh, spin-polarised): 16 s on 16 vCPUs (Intel Xeon).", "r²SCAN+U+rVV10 relaxation, 6 runs (spin-polarised): from 28 s (10 atoms, 5×5×5 k-mesh, 8 steps) to 2.4 min (20 atoms, 80 k-points, 9 steps) on 16 vCPUs (Intel Xeon), summing to 7.4 min.", "r²SCAN+U+rVV10 single point, 2 runs (10 atoms, spin-polarised): 19 s (45 k-points) and 21 s (36 k-points) on 4 vCPUs (Intel Xeon).", "r²SCAN+U+rVV10 single point, 45 runs (spin-polarised): from 9 s (10 atoms, 36 k-points) to 2.1 min (10 atoms, 144 k-points, light settings) on 16 vCPUs (Intel Xeon), summing to 26 min.", "r²SCAN+U+rVV10 single point with band energies, 3 runs (10 atoms, 7×7×7 k-mesh, spin-polarised): from 52 s (bands at 502 k-points) to 1.9 min (bands at 90 k-points) on 16 vCPUs (Intel Xeon), summing to 4.1 min.", "Together these used 18 vCPU-hours."]}}